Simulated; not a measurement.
{"formula": "YScB4", "space_group": "Immm", "property": "optical response and colour of a metal", "method": {"name": "r²SCAN", "program": "dft", "known_error": "In our tests on 21 metals, its reflectance near 633 nm missed the measured one by 4 percentage points in the median, but by 19 to 28 in copper, TiN and AuAl₂, and in an earlier test by 38 in VN."}, "notes": ["The spectrum is that of independent particles, without local fields or spin–orbit coupling. The free electrons' damping isn't calculated, but taken as 0.1 eV. The transitions between bands are smeared by 0.1 eV, and their lifetimes, which would smooth peaks and dips, are left out.", "A reflectance is a flat surface's at normal incidence, and the colour is that of its mirror reflection in daylight. They and ε are means over polarisations. The film is free-standing and has that mean ε, and the sunlight is AM1.5G. The sphere is far smaller than the wavelength, and a value for a range is a mean over photon energy.", "The lowest plasmon is taken as the first energy at which ε₁ rises through zero with an ε₂ under 2, or under 5 if that zero is sharp. The strongest peak of energy loss can lie far higher."], "structure": {"cell": {"a": 3.223, "b": 5.582, "c": 7.435}, "sites": [["Y", "2a", 0, 0, 0], ["Sc", "2c", 0.5, 0.5, 0], ["B", "8l", 0, 0.3337, 0.2482]], "relaxed_in": "r²SCAN", "starting_structure": "a calculated one from the Alexandria database"}, "values": {"unscreened_plasma_energy_of_free_electrons_eV": 5.18, "least_unscreened_plasma_energy_over_polarisations_eV": 4.8, "polarisation_of_plasmon_and_onset": "along a", "lowest_plasmon_eV": 1.34, "interband_onset_eV": null, "width_of_clear_window_above_plasmon_eV": 0.0, "reflectance_percent": {"450 nm": 36, "550 nm": 37, "633 nm": 33, "650 nm": 33}, "permittivity_at_633_nm": {"ε1": 6.6, "ε2": 7.4}, "interband_ε2": {"0.5 eV": 2.8, "0.75 eV": 1.8, "1 eV": 1.7, "1.25 eV": 1.8, "1.5 eV": 4.6, "2 eV": 7.3, "3 eV": 9.7, "5 eV": 7.5}, "colour_CIELAB": {"L*": 67, "a*": -4, "b*": -1, "C*": 4}, "sunlight_absorbed_by_an_opaque_piece_percent": 53, "daylight_through_a_10_nm_film_percent": 41, "width_of_hyperbolic_range_eV": 0.0, "absorption_of_a_small_sphere_in_water_um2_per_um3": {"400 to 700 nm": 15, "700 to 1350 nm": 14}, "mean_interband_ε2_from_800_to_2500_nm": 2.2}, "ground_state": {"method": "r²SCAN", "program": "dft", "energy_above_hull_meV_per_atom": 42, "magnetic_order": "none"}, "notes_on_the_results": {"notes": ["The free electrons' plasma energy is 5.18 eV (5.4 along a, 5.3 along b and 4.8 along c). The plasmon is given for light polarised along a, where the crystal conducts best. With the transitions between bands, the lowest plasmon lies at 1.34 eV, where that polarisation's ε₁ rises through zero and ε₂, with the free electrons' part, is 3.9. With such a loss a zero counts only if its width is under a fifth of its energy, and this one's width is 0.22 eV, which depends on the assumed damping. By axis, the lowest plasmons are: 1.34 eV along a, 1.33 eV along b and 1.38 eV along c.", "Up to 8 eV, the mean ε₂ of the transitions between bands has a local peak of 11 at 2.5 eV. For light polarised along a, the ε₂ of the transitions between bands is already over 1 at 0.3 eV, the lowest energy that is looked at, so no onset is given. It is over 1 at the plasmon, so no clear window, in which it would stay under 1, opens there.", "At 633 nm, depending on the polarisation, it reflects 36% along a, 33% along b and 31% along c, a contrast of 5 points.", "Between 0.5 and 5 eV, a small sphere of it in water absorbs with its most prominent peak at 1.25 eV, where its cross-section for each volume is 44 μm² per μm³ and ε is −3.4 + 2.5i. The sphere's plasmon needs ε₁ near −3.5 and a small ε₂.", "From 7.38 eV to 7.95 eV, ε₁ is negative for one polarisation and positive for another, and that is the widest of several such stretches. But to count as hyperbolic it has to be larger in size than ε₂ in both, and no such range is 0.05 eV wide. Within that stretch it comes nearest at 7.76 eV, where ε is 2.4 + 7.1i along a, 1.2 + 6.5i along b and −0.57 + 6.4i along c.", "The remaining notes are on the crystal's structure and ground state.", "Another structure of this formula, one from OQMD in space group P6/mmm, lies 28 meV per atom below the crystal."]}, "run_times": {"this_property": ["r²SCAN single point with independent-particle optics (6 atoms, 864 k-points, 432-point k-mesh for the optics, 51 bands, k·p interpolation between the k-points): 53 s on 4 vCPUs (Intel Xeon)."]}}